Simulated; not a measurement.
{"formula": "(NH4)2SnCl6", "space_group": "Fm-3m", "property": "Mössbauer parameters", "of": {"nucleus": "119Sn"}, "method": {"name": "r²SCAN+rVV10", "program": "dft", "known_error": "In our tests its isomer shifts missed 27 measured ones by 0.12 mm/s on average, and its splittings were typically a quarter off, and too large for tin(II)."}, "notes": ["The parameters are for atoms at rest. Velocities are for the γ ray of 23.87 keV.", "The isomer shift is against CaSnO₃ or SnO₂, from the density at the nucleus by a straight line that is fitted to the measured shifts of 27 sites. How well it ranks similar crystals hasn't been tested.", "The values leave out spin–orbit coupling.", "The remaining notes are on the crystal's structure and ground state.", "In a crystal of molecules, the gap in r²SCAN+rVV10 was typically 35 to 45% narrower than by G₀W₀ in our tests."], "caution": "The crystal's structure or ground state is in some doubt; see the notes after the results.", "structure": {"cell": {"a": 9.921}, "sites": [["N", "8c", 0.25, 0.25, 0.25], ["H", "32f", 0.3097, 0.3097, 0.3097], ["Sn", "4a", 0, 0, 0], ["Cl", "24e", 0.2462, 0, 0]], "relaxed_in": "r²SCAN+rVV10", "starting_structure": "a measured one from the Crystallography Open Database"}, "values": {"sites": {"Sn": {"isomer_shift_mm_per_s": 0.66, "quadrupole_splitting_mm_per_s": 0}}}, "ground_state": {"method": "r²SCAN+rVV10", "program": "dft", "energy_above_hull_meV_per_atom": 0, "magnetic_order": "none"}, "notes_on_the_results": {"notes": ["By Löwdin's projections, Sn's valence shell holds 1.05 s and 1.80 p electrons. These counts move charge from anions to cations, so they compare only between sites with like neighbours, and to about 0.03 electron. In a few test crystals an s electron was worth about +3.6 mm/s of shift, and a p electron −0.4.", "The remaining notes are on the crystal's structure and ground state.", "Learned potentials relaxed some other structures of this formula and put them higher, and DFT didn't calculate them, so one may still be lower."]}, "run_times": {"this_property": ["r²SCAN+rVV10 single point with electric field gradients (17 atoms, 6×6×6 k-mesh): 12 s on 4 vCPUs (AMD EPYC).", "r²SCAN+rVV10 single point (17 atoms, 6×6×6 k-mesh): 14 s on 4 vCPUs (AMD EPYC).", "Together these used 1.7 vCPU-minutes."]}}